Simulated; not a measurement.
{"title": "On fluorinated α-Al₂O₃(0001), with 15.3 F per nm², one Al atom takes 1 Me₂amd in exchange for the surface's halide", "sort": "ligand exchange", "process": "A model of a step in thermal atomic layer etching. Materials and reagents are varied systematically, so this pair needn't be a known or workable etch.", "surface": "fluorinated α-Al₂O₃(0001), with 15.3 F per nm². The reacting atom is one of the top Al atoms, chosen for its bonds to F. It starts with 3 O and 3 F as neighbours, of which no F is terminal.", "notation": "Each energy is that of its equation's right side less the left, so it's negative where energy is released. What isn't in square brackets is a gas. Me₂amd is N,N'-dimethylacetamidinate.", "series": [{"series": "On fluorides and fluorinated surfaces, a metal atom takes 1 Me₂amd in exchange for the surface's halide", "what_changes": "the surface", "here": "fluorinated α-Al₂O₃(0001), with 15.3 F per nm²"}, {"series": "On surfaces of Al₂O₃ that end in a halide, a metal atom takes 1 Me₂amd in exchange for the surface's halide", "what_changes": "the face or the site", "here": "fluorinated α-Al₂O₃(0001), with 15.3 F per nm²"}, {"series": "On fluorinated α-Al₂O₃(0001), with 15.3 F per nm², one Al atom takes 1 of an anionic ligand in exchange for the surface's halide", "what_changes": "the ligand", "here": "Me₂amd"}, {"series": "On fluorinated α-Al₂O₃(0001), with 15.3 F per nm², one Al atom takes one Me₂amd after another", "what_changes": "their number", "here": 1}], "method": {"slab": "The slab was cut from the bulk crystal, with 4 Al–O₃–Al layers, of which the lowest is held. Each outer Al and its three O were replaced by three F. Its back has the same ending, which is held too. For this record DFT relaxed all but the 28 held atoms of the slab's 126 (Al₄₂O₄₂F₄₂), in a periodic cell of 12.58 by 12.58 Å at 120° (1.37 nm²) that is 25 Å high.", "dft": "Plane-wave PAW DFT in our DFT code, with a cutoff of 570 eV (around which the plane waves fade out), the Γ point alone, Gaussian smearing of 0.02 eV and a dipole correction. Each gas is one molecule in a box, at the same cutoff. Structures were converged on r²SCAN+rVV10's own forces, to 0.03 eV/Å unless a doubt says otherwise, by our optimiser, in which a learned potential only chooses the next point. Each energy is then a single point with a search for lower electronic states, magnetic ones included. The values in HSE06-D3(BJ), rev-vdW-DF2, RPBE and ωB97M-V are such single points on r²SCAN+rVV10's structures, and not those methods' own minima or saddles. RPBE has no dispersion term, so can put a state that dispersion binds, as it does a large adsorbed molecule, far too high.", "search": "Each changed surface was searched with the potential PET-MAD-S 1.6, learned from r²SCAN without spin, with D3(BJ) added, in 144 to 480 relaxations from random starts, short hot dynamics, ligands placed anew and hops of anions. Only forms in which every ligand is whole and bonded to the reacting atom, and no other metal atom has moved by over 1.6 Å, were counted. Those counts include a deeper search, from new starts and with more moves of anions, for the surface without its Al atom and 3 F. The vacancy was also searched without the limit on moves, which gained 0.1 eV at most. More starts were then made from these states' forms and their relatives' (with other ligands, or more or fewer, on this slab or a like one), and most were first relaxed and ranked with a second learned potential. Such a start led DFT to the given form of [the surface with 1 Me₂amd on its Al atom and 1 F fewer]. This record's counts and times leave out that ranking, and the starts that weren't kept. Molecules' shapes and spins were searched with the learned potential OrbMol-v2. DFT relaxed the lowest one or few of each, and its own lowest is given. A lower form may exist."}, "known_errors": ["This sort missed our check against the temperatures at which chlorosilanes and TiCl₄ begin to etch fluoride powders, which tests only an order. Over 17 cases, the energy of an atom's whole removal from one flat face in r²SCAN+rVV10 put 28 of 38 like pairs (74%) in the measured order, where the mark was 75% and chance gives 50%. Those cases rest on seven slabs, and no other ligand or sort of surface was tested.", "A search with twice the effort and another seed led DFT to a form of one of the changed surfaces over 0.1 eV lower in 11 of 46 repeated cases (by up to 1.33 eV). Those repeats were made without any deeper search. On halides, slabs with 1.5 to 2.1 times the atoms changed 12 cases' energies by 0.076 eV on average (2.1% of their mean size), and by at most 0.22. VASP, on the same structures and where it found the same total moments, changed 26 cases' energies by 0.035 eV on average (1.3% of their mean size), and by at most 0.18. A finer k-mesh changed 24 cases' energies by 0.007 eV on average (0.2% of their mean size), and by at most 0.08.", "With two or more ligands on the atom, one search alone can miss a far lower form. ", "Molecules and crystals passed our check of the changes between like cases, against measured or tabulated enthalpies, which include the vibrations that these energies lack. r²SCAN+rVV10's mean errors, with their shares of the enthalpies' mean size, were 0.17 eV (5%) for 19 sublimations of halides, 0.10 eV (9%) for 13 gaseous dimers and adducts, 0.31 eV (33%) for 9 gas reactions that each exchange two to four F for Cl (half of it from InF₃ alone) and 0.33 eV (35%) for 4 reactions that form gaseous acetylacetonates. In the first two groups its values mostly lie above the enthalpies. On r²SCAN+rVV10's structures the four shares were 4, 8, 50 and 52% in HSE06-D3(BJ); 11, 10, 39 and 46% in rev-vdW-DF2; 43, 42, 41 and 53% in RPBE; 4, 5, 35 and 24% in ωB97M-V.", "Energies are electronic ones, extrapolated to no smearing, with no zero-point, thermal or entropy terms and no spin–orbit coupling. They hold for this slab and coverage, and the slab's size wasn't varied for this case.", "These are differences between minima. No barrier was calculated, nor any decomposition of the ligands, and each gas is the one written molecule, though some would condense or form larger ones."], "doubts": ["Its metal atoms are sixfold, under a closed layer of bridging F, so it's probably far less reactive than a rough fluorinated surface."], "values": [{"quantity": "energy to take up the last ligand from its acid", "definition": "[the starting surface] + H(Me₂amd) → [the surface with 1 Me₂amd on its Al atom and 1 F fewer] + HF", "eV": {"r²SCAN+rVV10": 1.94, "HSE06-D3(BJ)": 1.79, "rev-vdW-DF2": 1.62, "RPBE": 1.49, "ωB97M-V": 1.81}, "agreement": "The 4 methods with dispersion agree on the sign, and span 0.32 eV, or 16% of r²SCAN+rVV10's value. RPBE, without dispersion, has the same sign as r²SCAN+rVV10."}, {"quantity": "energy for the atom to leave with its ligands", "definition": "[the surface with 1 Me₂amd on its Al atom and 1 F fewer] → [the surface without its Al atom and 3 F] + AlF₂(Me₂amd)", "eV": {"r²SCAN+rVV10": 2.5, "HSE06-D3(BJ)": 2.33, "rev-vdW-DF2": 2.03, "RPBE": 0.71, "ωB97M-V": 2.46}, "agreement": "The 4 methods with dispersion agree on the sign, and span 0.47 eV, or 19% of r²SCAN+rVV10's value. RPBE, without dispersion, has the same sign as r²SCAN+rVV10."}, {"quantity": "energy for the atom to leave as its plain halide", "definition": "[the starting surface] → [the surface without its Al atom and 3 F] + AlF₃", "eV": {"r²SCAN+rVV10": 4.86, "HSE06-D3(BJ)": 4.6, "rev-vdW-DF2": 4.01, "RPBE": 2.45, "ωB97M-V": 4.67}, "agreement": "The 4 methods with dispersion agree on the sign, and span 0.85 eV, or 17% of r²SCAN+rVV10's value. RPBE, without dispersion, has the same sign as r²SCAN+rVV10."}, {"quantity": "energy of the whole removal from this site", "definition": "[the starting surface] + H(Me₂amd) → [the surface without its Al atom and 3 F] + AlF₂(Me₂amd) + HF", "eV": {"r²SCAN+rVV10": 4.44, "HSE06-D3(BJ)": 4.12, "rev-vdW-DF2": 3.65, "RPBE": 2.19, "ωB97M-V": 4.27}, "agreement": "The 4 methods with dispersion agree on the sign, and span 0.79 eV, or 18% of r²SCAN+rVV10's value. RPBE, without dispersion, has the same sign as r²SCAN+rVV10."}], "notes": ["With 1 Me₂amd, 1 of the surface's own O has changed site. That state's energy includes this, on which the methods can differ much.", "With 1 Me₂amd, the Al atom has moved 2.5 Å from its site, and is already partly removed."], "states": {"about": "All of these are r²SCAN+rVV10's, unless a key names another method. An atom's number is its place in the cell, and a bonded neighbour is any atom within about 1.3 times the sum of the covalent radii. A slab's gap and edges are those of the whole thin slab at its k-points, surface states and underside included, so they aren't the material's own. Where a molecule has no bound empty level, its LUMO is a state of its box. The dipole is the whole cell's, and is positive where its positive end is on top. Numbers differ from state to state. Positions are those of the reacting atom, its ligands and their bonded neighbours, or of the atoms around a vacancy, with the vacuum along +z.", "each": [{"state": "the starting surface", "formula": "Al₄₂O₄₂F₄₂", "bonded_neighbours_Å": {"Al104": "F113 1.76, F116 1.76, F120 1.76, O79 1.92, O74 1.92, O73 1.92"}, "bonds_that_tie_it_to_the_surface_Å": {"Al104": [1.76, 1.76, 1.76, 1.92, 1.92, 1.92]}, "bader_charges_e": {"Al104": 2.62}, "gap_eV": {"r²SCAN+rVV10": 7.71, "HSE06-D3(BJ)": 8.7}, "band_edges_from_the_vacuum_eV": {"r²SCAN+rVV10": {"highest_filled": -9.32, "lowest_empty": -1.61}, "HSE06-D3(BJ)": {"highest_filled": -10.19, "lowest_empty": -1.5}}, "dipole_e_Å": -0.04, "positions_Å": "O73 1.11 0.96 10.24; O74 0.28 -1.44 10.24; O79 -1.39 0.48 10.24; Al104 0.00 0.00 11.48; F113 1.52 -0.31 12.31; F116 -1.03 -1.15 12.31; F120 -0.49 1.47 12.31"}, {"state": "the surface with 1 Me₂amd on its Al atom and 1 F fewer", "formula": "Al₄₂C₄H₉N₂O₄₂F₄₁", "other_starts_relaxed_by_dft_lie_higher_by_eV": [0.31, 0.31, 0.72, 0.82], "bonded_neighbours_Å": {"Al104": "O74 1.76, F113 1.76, F116 1.88, N130 1.88, N126 1.94, C128 2.34"}, "bonds_that_tie_it_to_the_surface_Å": {"Al104": [1.76, 1.76, 1.88]}, "ligands'_bonds_to_metal_atoms_Å": ["Me₂amd: N126–Al104 1.94, C128–Al104 2.34, N130–Al104 1.88"], "rise_from_its_starting_place_Å": 1.83, "bader_charges_e": {"Al104": 2.59, "N126": -1.46, "N130": -1.48, "sum over the ligands": -0.79}, "gap_eV": {"r²SCAN+rVV10": 4.44, "HSE06-D3(BJ)": 5.22}, "band_edges_from_the_vacuum_eV": {"r²SCAN+rVV10": {"highest_filled": -5.12, "lowest_empty": -0.67}, "HSE06-D3(BJ)": {"highest_filled": -5.72, "lowest_empty": -0.5}}, "dipole_e_Å": 1.12, "positions_Å": "O74 0.43 -3.09 12.36; Al104 0.58 -1.61 13.31; F113 1.52 -0.44 12.37; F116 -0.95 -1.15 12.33; N126 1.76 -1.99 14.80; C127 3.00 -2.59 15.25; C128 0.92 -1.36 15.61; C129 1.11 -1.16 17.07; N130 -0.14 -0.92 14.91; C131 -1.26 -0.21 15.45; H132 3.17 -3.51 14.70; H133 2.98 -2.82 16.31; H134 3.85 -1.93 15.05; H135 0.99 -2.11 17.59; H136 0.38 -0.46 17.47; H137 2.11 -0.79 17.28; H138 -1.79 -0.79 16.21; H139 -1.96 -0.01 14.64; H140 -0.98 0.75 15.89"}, {"state": "H(Me₂amd)", "formula": "C₄H₁₀N₂", "other_starts_relaxed_by_dft_lie_higher_by_eV": [0.05], "bonded_neighbours_Å": {"H1": "N2 1.00"}, "bader_charges_e": {"H1": 0.39, "N6": -1.24}}, {"state": "HF", "formula": "HF", "bonded_neighbours_Å": {"H1": "F2 0.92"}, "bader_charges_e": {"H1": 0.72, "F2": -0.72}}, {"state": "the surface without its Al atom and 3 F", "formula": "Al₄₁O₄₂F₃₉", "bonded_neighbours_Å": {"O74": "Al96 1.75, Al70 1.79, Al62 1.88", "O79": "Al92 1.75, Al69 1.79, Al62 1.88", "O73": "Al95 1.75, Al67 1.79, Al62 1.88", "Al96": "O74 1.75, O78 1.82, O83 1.86, F112 1.85, F118 1.86", "Al92": "O79 1.75, O76 1.82, O82 1.86, F106 1.85, F116 1.86", "Al95": "O73 1.75, O81 1.82, O88 1.86, F115 1.85, F111 1.86", "F116": "Al103 1.78, Al92 1.86", "F111": "Al99 1.78, Al95 1.86"}, "gap_eV": {"r²SCAN+rVV10": 6.72, "HSE06-D3(BJ)": 7.78}, "dipole_e_Å": 0.28, "positions_Å": "O73 7.45 11.89 10.23; O74 6.58 9.39 10.23; O79 4.84 11.39 10.23; Al92 4.46 12.93 10.98; Al95 8.96 11.46 10.98; Al96 5.44 8.29 10.98; F111 8.82 12.80 12.26; F116 3.37 12.13 12.26"}, {"state": "AlF₂(Me₂amd)", "formula": "AlC₄H₉N₂F₂", "bonded_neighbours_Å": {"Al1": "F3 1.65, F2 1.65, N4 1.90, N8 1.90, C6 2.30"}, "bader_charges_e": {"Al1": 2.57, "F2": -0.89, "F3": -0.89, "N4": -1.47, "N8": -1.47}, "homo_lumo_gap_eV": {"r²SCAN+rVV10": 4.55, "HSE06-D3(BJ)": 5.52}, "positions_Å": "Al1 9.97 9.47 9.95; F2 11.59 9.46 9.61; F3 9.60 9.44 11.56; N4 8.90 10.60 8.87; C5 8.53 11.95 8.50; C6 8.36 9.52 8.30; C7 7.32 9.58 7.24; N8 8.88 8.41 8.82; C9 8.49 7.08 8.42; H10 9.06 12.65 9.14; H11 8.80 12.18 7.46; H12 7.46 12.13 8.63; H13 6.41 10.04 7.65; H14 7.07 8.60 6.86; H15 7.66 10.21 6.42; H16 8.72 6.88 7.36; H17 9.04 6.36 9.01; H18 7.42 6.89 8.58"}, {"state": "AlF₃", "formula": "AlF₃", "bonded_neighbours_Å": {"Al1": "F4 1.63, F3 1.63, F2 1.63"}, "bader_charges_e": {"Al1": 2.6, "F4": -0.87}}]}, "run_times": ["r²SCAN+rVV10 relaxation in our DFT code, with the learned potential PET-MAD choosing the steps, 8 runs (122 to 140 atoms): 31 to 311 s each on 16 vCPUs (AMD EPYC, AMD EPYC 9755, Intel Xeon).", "r²SCAN+rVV10 single point in our DFT code, with a search for lower electronic states, 8 runs (122 to 140 atoms): 44 to 185 s each on 16 vCPUs (AMD EPYC, AMD EPYC 9755, Intel Xeon).", "search for low forms with the learned potential PET-MAD and D3(BJ), 5 runs (122 to 140 atoms): 1,306 to 4,270 s each on 16 vCPUs (AMD EPYC, Intel Xeon).", "search for low forms with the learned potential PET-MAD and D3(BJ) (126 atoms): 1,660 s on 32 vCPUs (Intel Xeon).", "rev-vdW-DF2 single point in our DFT code, with a search for lower electronic states, 4 runs (122 to 140 atoms): 33 to 93 s each on 16 vCPUs (AMD EPYC, AMD EPYC 9755, Intel Xeon).", "RPBE single point in our DFT code, with a search for lower electronic states, 4 runs (122 to 140 atoms): 27 to 57 s each on 16 vCPUs (AMD EPYC, AMD EPYC 9755).", "HSE06-D3(BJ) single point in our DFT code, with a search for lower electronic states, 3 runs (122 to 126 atoms): 11 to 13 s each on one H200.", "ωB97M-V single point in our DFT code, with a search for lower electronic states, 3 runs (122 to 126 atoms): 25 to 26 s each on one H200.", "HSE06-D3(BJ) single point in our DFT code, with a search for lower electronic states (140 atoms): 20 s on one H100.", "ωB97M-V single point in our DFT code, with a search for lower electronic states (140 atoms): 28 s on one H100.", "search for a molecule's low forms with the learned potential OrbMol-v2, 4 runs (2 to 18 atoms): 16 to 80 s each on 8 vCPUs (AMD EPYC).", "r²SCAN+rVV10 relaxation of a molecule in our DFT code, with the learned potential OrbMol-v2 choosing the steps, 5 runs (2 to 18 atoms): 12 to 102 s each on 16 vCPUs (AMD EPYC, Intel Xeon).", "r²SCAN+rVV10 single point of a molecule in our DFT code, with a search for lower electronic states, 4 runs (2 to 16 atoms): 29 to 47 s each on 8 vCPUs (AMD EPYC).", "rev-vdW-DF2 single point of a molecule in our DFT code, with a search for lower electronic states, 3 runs (2 to 16 atoms): 18 to 47 s each on 8 vCPUs (AMD EPYC).", "RPBE single point of a molecule in our DFT code, with a search for lower electronic states, 3 runs (2 to 16 atoms): 9 to 29 s each on 8 vCPUs (AMD EPYC).", "HSE06-D3(BJ) single point of a molecule in our DFT code, with a search for lower electronic states, 2 runs (16 to 18 atoms): 27 to 95 s each on 16 vCPUs (AMD EPYC, Intel Xeon).", "ωB97M-V single point of a molecule in our DFT code, with a search for lower electronic states, 2 runs (16 to 18 atoms): 129 to 398 s each on 16 vCPUs (AMD EPYC, Intel Xeon).", "HSE06-D3(BJ) single point of a molecule in our DFT code, with a search for lower electronic states, 2 runs (2 to 4 atoms): 19 to 20 s each on 8 vCPUs (AMD EPYC).", "ωB97M-V single point of a molecule in our DFT code, with a search for lower electronic states, 2 runs (2 to 4 atoms): 63 to 66 s each on 8 vCPUs (AMD EPYC).", "r²SCAN+rVV10 single point of a molecule in our DFT code, with a search for lower electronic states (18 atoms): 91 s on 16 vCPUs (Intel Xeon).", "rev-vdW-DF2 single point of a molecule in our DFT code, with a search for lower electronic states (18 atoms): 38 s on 16 vCPUs (AMD EPYC).", "RPBE single point of a molecule in our DFT code, with a search for lower electronic states (18 atoms): 30 s on 16 vCPUs (Intel Xeon)."]}